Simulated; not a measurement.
{"formula": "C12H11N3O3", "space_group": "P-1", "property": "orbital make-up of the electronic states", "method": {"name": "r²SCAN+rVV10, with Löwdin's projections of the states", "program": "our DFT code", "known_error": "In our tests on 61 crystals, our DFT code and VASP agreed within 0.05 eV on a centre and 1 point on a share nine times in ten, but another choice of orbitals often changes a share by 10 to 60% of itself, and typically moves a centre by 0.1 eV, or by 0.3 for an early metal's d and 0.7 for a metal's p."}, "notes": ["Our DFT code projects the states on free atoms' orbitals, made orthogonal by Löwdin's method, and our own script averages over energy, so counts and shares are approximate.", "A shell's centre is the mean energy of the middle 80% of its filled states, over all its element's atoms, and its marks are the means around their 10% and 90% points. Its count includes its share of the bonds, so a formally empty shell has one too.", "What a shell has below the lowest energy that is counted, as in the 2s bands of N, O and F, is left out, so its count can be short.", "Energies are from the valence-band top, and states are counted down to −12 eV. A shell may have gaps between its marks, so its centre is a mean and needn't be a level. Weight in a distant band can pull a mark far out, and the centre too.", "The shares of the highest filled and the lowest empty state are means over any states that are degenerate with them. Those within 0.3 eV can differ, since a flatter band nearby can outweigh that state.", "The rest of the states lies in shells that aren't named, such as most elements' outer s, or in no orbital, as between the atoms.", "The remaining notes are on the crystal's structure and ground state.", "In a crystal of molecules, the gap in r²SCAN+rVV10 was typically 35 to 45% narrower than by G₀W₀ in our tests."], "structure": {"cell": {"a": 7.269, "b": 8.063, "c": 10.22, "alpha": 90.97, "beta": 106.62, "gamma": 112.47}, "sites": [["C", "2i", 0.0402, 0.1226, 0.3518], ["C", "2i", 0.171, 0.5403, 0.6998], ["C", "2i", 0.1819, 0.0436, 0.3266], ["C", "2i", 0.2166, 0.2848, 0.9008], ["C", "2i", 0.2209, 0.5926, 0.8512], ["C", "2i", 0.2339, 0.1638, 0.9936], ["C", "2i", 0.2282, 0.4545, 0.9452], ["C", "2i", 0.2636, 0.2136, 0.1316], ["C", "2i", 0.2577, 0.5012, 0.0841], ["C", "2i", 0.2766, 0.3825, 0.1779], ["C", "2i", 0.3666, 0.8914, 0.3379], ["C", "2i", 0.402, 0.9933, 0.2342], ["H", "2i", 0.0442, 0.8417, 0.7421], ["H", "2i", 0.0111, 0.4357, 0.6564], ["H", "2i", 0.0729, 0.9741, 0.6068], ["H", "2i", 0.1291, 0.2452, 0.428], ["H", "2i", 0.1872, 0.658, 0.6462], ["H", "2i", 0.1974, 0.2476, 0.7941], ["H", "2i", 0.2258, 0.0319, 0.9604], ["H", "2i", 0.2743, 0.4805, 0.6804], ["H", "2i", 0.269, 0.6341, 0.1164], ["H", "2i", 0.3072, 0.4205, 0.2866], ["H", "2i", 0.5012, 1.0085, 0.1706], ["O", "2i", 0.2565, 0.7463, 0.8993], ["O", "2i", 0.402, 0.2346, 0.66], ["O", "2i", 0.4062, 0.6794, 0.4753], ["N", "2i", 0.2304, 0.9208, 0.3932], ["N", "2i", 0.2832, 0.0908, 0.2272], ["N", "2i", 0.4622, 0.7716, 0.3879]], "relaxed_in": "r²SCAN+rVV10", "starting_structure": "a measured one from the Crystallography Open Database"}, "values": {"filled_shells": {"C 2p": {"electrons_per_atom": 2.7, "centre_eV": -4.61, "lower_mark_eV": -9.0, "upper_mark_eV": -0.7}, "H 1s": {"electrons_per_atom": 0.7, "centre_eV": -5.1, "lower_mark_eV": -9.3, "upper_mark_eV": -2.9}, "O 2p": {"electrons_per_atom": 4.5, "centre_eV": -3.11, "lower_mark_eV": -7.8, "upper_mark_eV": -0.4}, "N 2p": {"electrons_per_atom": 2.9, "centre_eV": -5.26, "lower_mark_eV": -9.5, "upper_mark_eV": -1.2}}, "shares_within_0.3_eV_of_the_valence_band_top_percent": {"C 2p": 47, "O 2p": 41, "N 2p": 6, "H 1s": 3, "the rest": 3}, "shares_within_0.3_eV_of_the_conduction_band_bottom_percent": {"O 2p": 41, "N 2p": 31, "C 2p": 25, "H 1s": 1, "the rest": 3}, "shares_of_the_highest_filled_state_percent": {"O 2p": 48, "C 2p": 41, "N 2p": 6, "H 1s": 3, "the rest": 3}, "shares_of_the_lowest_empty_state_percent": {"O 2p": 38, "C 2p": 32, "N 2p": 26, "H 1s": 1, "the rest": 3}}, "ground_state": {"method": "r²SCAN+rVV10", "program": "our DFT code", "energy_above_hull_meV_per_atom": 323, "magnetic_order": "none"}, "notes_on_the_results": {"notes": ["The remaining notes are on the crystal's structure and ground state.", "Its volume ends 8% smaller than in the measured structure from which it began. The calculation leaves out thermal and zero-point expansion."]}, "run_times": {"this_property": ["Our DFT code, r²SCAN+rVV10 single point with density of states (58 atoms, 48 k-points, 432-point k-mesh for the density of states): 2.3 min on 16 vCPUs (AMD EPYC)."]}}